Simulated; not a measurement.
{"formula": "La2ScPt4Sn3", "space_group": "P-4m2", "property": "relaxed structure and formation energy", "method": {"name": "r²SCAN", "program": "our DFT code", "known_error": "On alloys and other crystals with few anions or none in our tests, it missed measured formation enthalpies by 0.05 eV per atom and volumes by 1.5% on average. Its competing phases and elements may have used any of our builds. Put on one zero, their energies agreed within 0.13 meV per atom in nine of ten, but about one magnetic run in fifty ended in another state."}, "notes": ["A learned potential took the relaxation's first steps, and DFT finished it. No distortion of lower symmetry was looked for, except any that an order of spins or orbitals brings, so the crystal may be unstable against one.", "The values with spin–orbit coupling rest on a further run, with no atom moved. All the others leave it out. In our tests on six compounds, our DFT code and VASP differed by 0.01 eV per atom on average in the coupling's effect on the formation energy.", "The hull is built from a list of measured and predicted phases of these elements, in the same method. Most of those were relaxed by a learned potential and then loosely by DFT, which in a few left the potential's cell as it was.", "In our tests the cohesive energies of 22 transition metals missed by 0.4 eV per atom on average, and a compound carries its elements' errors in proportion.", "The states at the Fermi level are averaged over about 0.1 eV.", "A label such as Pt1 counts that element's sites, in the structure's order.", "Our list of phases has no other structure of this formula, so none was compared.", "r²SCAN puts grey tin, the reference for Sn, about 0.1 eV per atom too far below white tin, the metal (against the real difference in Mehl et al., arXiv:2010.07168). So a metal's formation energy can be about 0.1 eV too high for each Sn atom, as our fit to measured intermetallics also finds, with a wide scatter. That changes its energy above the hull only where elemental Sn is a competing phase."], "values": {"formation_energy_eV_per_atom": -1.046, "energy_above_hull_meV_per_atom": 73, "cohesive_energy_eV_per_atom": 5.48, "band_gap_eV": 0.0, "states_at_fermi_level_per_eV_per_atom": 0.76, "unenhanced_sommerfeld_coefficient_mJ_per_K2_per_mol_of_atoms": 1.8, "density_g_per_cm3": 10.64, "volume_Å3_per_atom": 22.78, "magnetic_order": "none", "formation_energy_with_spin_orbit_eV_per_atom": -1.025, "band_gap_with_spin_orbit_eV": 0.0, "states_at_fermi_level_with_spin_orbit_per_eV_per_atom": 0.7, "dimensions_of_bonding": 3, "is_polar": false, "nearest_neighbours_Å": {"Pt–Sn": 2.6, "Sc–Pt": 2.71, "La–Pt": 3.42}, "neighbours": {"La": "8 Pt (4 at 3.42 and 4 at 3.55 Å), 6 Sn (4 at 3.44 and 2 at 3.68 Å) and 2 Sc at 3.68 Å [1 more Sn at 3.91 Å]", "Sc": "4 Pt at 2.71 Å, 4 Sn at 3.24 Å and 4 La at 3.68 Å [distorted cuboctahedron]", "Pt1 and Pt2": "4 Sn at 2.67 Å, 4 Pt at 3.24 Å and 4 La at 3.42 Å", "Pt3": "3 Sn (1 at 2.60 and 2 at 2.71 Å), 2 Sc at 2.71 Å and 4 La at 3.55 Å", "Sn1": "4 Pt at 2.71 Å, 4 Sc at 3.24 Å and 4 La at 3.68 Å [distorted cuboctahedron]", "Sn2": "5 Pt (1 at 2.60 and 4 at 2.67 Å) and 4 La at 3.44 Å [1 more La at 3.91 Å]"}, "lowest_mixture_of_other_formulas": [{"formula": "LaPtSn", "space_group": "P-62m", "share_of_atoms": 0.45, "formation_energy_eV_per_atom": -1.159, "structure_is_from": "the Materials Project"}, {"formula": "LaPt2Sn2", "space_group": "P2_1/c", "share_of_atoms": 0.25, "formation_energy_eV_per_atom": -0.991, "structure_is_by_analogy": true}, {"formula": "ScPt2", "space_group": "I4_1/amd", "share_of_atoms": 0.15, "formation_energy_eV_per_atom": -1.218, "structure_is_from": "Alexandria"}, {"formula": "ScPtSn", "space_group": "F-43m", "share_of_atoms": 0.15, "formation_energy_eV_per_atom": -1.107, "structure_is_from": "OQMD"}], "energy_above_that_mixture_meV_per_atom": 73}, "structure": {"cell": {"a": 4.587, "c": 10.828}, "sites": [["La", "2g", 0, 0.5, 0.2661], ["Sc", "1a", 0, 0, 0], ["Pt", "1c", 0.5, 0.5, 0.5], ["Pt", "1d", 0, 0, 0.5], ["Pt", "2g", 0, 0.5, 0.867], ["Sn", "1b", 0.5, 0.5, 0], ["Sn", "2g", 0, 0.5, 0.6269]], "relaxed_in": "r²SCAN", "before_relaxation": {"source": "a calculated one from the Alexandria database", "space_group": "P-4m2", "cell": {"a": 4.623, "c": 10.816}, "sites": [["La", "2g", 0, 0.5, 0.2666], ["Sc", "1a", 0, 0, 0], ["Pt", "1c", 0.5, 0.5, 0.5], ["Pt", "1d", 0, 0, 0.5], ["Pt", "2g", 0, 0.5, 0.8678], ["Sn", "1b", 0.5, 0.5, 0], ["Sn", "2g", 0, 0.5, 0.6267]]}}, "notes_on_the_results": {"notes": ["The formation energy is relative to double hcp La, hcp Sc (ferromagnetic in r²SCAN, unlike the real metal; the moments lower that metal by about 40 meV per Sc atom), fcc Pt and grey Sn.", "The ScPtSn in the mixture lies 28 meV per atom below a measured form, which is in space group P-62c (COD 7222598).", "No lower state came from starting with parallel or opposed spins."]}, "run_times": {"relaxation_and_ground_state": ["The learned potential PET-MAD, first guess at the structure, which DFT may not use (10 atoms): 10 s on 4 vCPUs (AMD EPYC).", "Our DFT code, r²SCAN single point, 15 runs (10 atoms): from 8 s (144 k-points, light settings) to 27 s (144 k-points, spin-polarised, light settings) on 4 vCPUs (AMD EPYC), summing to 5.3 min.", "Our DFT code, r²SCAN single point, 3 runs (20 atoms, 72 k-points, spin-polarised, light settings): 19 to 38 s each on 16 vCPUs (Intel Xeon), summing to 89 s.", "Our DFT code, r²SCAN relaxation (10 atoms, 192 k-points, 6 steps): 19 s on 16 vCPUs (Intel Xeon).", "Our DFT code, r²SCAN single point with band energies (10 atoms, 196 k-points, bands at 121 k-points): 16 s on 16 vCPUs (Intel Xeon).", "Our DFT code, r²SCAN single point with density of states (10 atoms, 147 k-points, 1,176-point k-mesh for the density of states): 17 s on 16 vCPUs (Intel Xeon).", "Our DFT code, r²SCAN+SOC single point with density of states (10 atoms, 147 k-points, 1,176-point k-mesh for the density of states): 48 s on 16 vCPUs (Intel Xeon).", "Together these used 72 vCPU-minutes."]}}